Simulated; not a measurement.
{"material": "amorphous SnO₂", "defect": "N in place of O", "method": "These results are calculated by density functional theory, in the hybrid HSE06 unless a key names another functional. The film is modelled by 6 periodic cells, with no surface, which were chosen from 8 for a low energy and a wide gap. First the learned potential PET-MAD-S 1.6 quenched them from the melt at about 60 K/ps, with springs to keep hot anions from pairing. r²SCAN then aged each by keeping whichever of over 100 local disturbances lowered it, and r²SCAN+rVV10 relaxed it to zero stress. Plain r²SCAN then relaxed its atoms once more. Each site is a random O atom of a cell. The film only relaxes about the defect, and isn't melted or annealed with it, so an impurity that was there during growth may be bonded otherwise. Our plane-wave PAW DFT code relaxed each charge at fixed volume and spin, first in r²SCAN (500 eV) from distorted starts and from the neighbouring charges' structures, and then in HSE06 (450 eV) from the best of those, at the k-point (¼, ¼, ¼), with Γ too for the band edges. Spin–orbit coupling and zero-point motion are left out. Charged cells have Kumagai and Oba's correction, and vertical levels that of Gake et al., both in our own code, with the film's dielectric constants from perturbation theory in r²SCAN, at Γ in one to three of its cells.", "known_error": "In our tests, mostly on vacancies, H and main-group guests in oxides and nitrides, a site's thermodynamic level in HSE06 moved by 0.05 eV in VASP at the same structures (root mean square), by 0.2 in a cell four times as large, and by 0.2 with 60% more starts, which moved a mean of six sites by 0.1. Most hardly moved, and a few by 1 eV or more. Those starts moved HSE06's vertical levels by 0.4 eV, and formation energies in both HSE06 and r²SCAN by 0.2, apart from two sites in Si₃N₄. Where we compared them, HSE06's gaps of such cells lay from about 1.5 eV under measured ones (SiO₂ and AlN) to about 1 over (Nb₂O₅), so whether a level near an edge is in a real film's gap isn't settled.", "check_against_measurements": "In HSE06, eleven vertical levels in amorphous oxides were 0.9 eV from measured absorption, photoemission and detrapping energies (root mean square), which misses our bar of 0.6, though an absorption also has the attraction that these leave out. The error in a change was 1.2 eV, against 2.1 for predicting none. HSE06's thermodynamic levels in two silicate glasses failed against redox potentials in melts: under 80% of pairs were in order, and changes were worse than predicting none. A melt compensates each charge and these cells don't, and the errors follow the defect's charge, by about 1 eV for each unit.", "definitions": "A level is the Fermi level at which two relaxed charges are equal in energy, whatever barrier lies between them. A vertical level keeps the atoms of its first charge, and has no attraction between electron and hole. Each method's edges are its own highest filled and lowest empty levels of the same cell with nothing added. They can be tail states, and they and the film's own traps can lie on the miscoordinated atoms that a fast quench leaves. U is the level at which a charge gains an electron less that at which it loses one. It is given only at sites where every carrier is on or beside the defect, so its mean needn't be the difference of the mean levels. A carrier counts as spread if under about half of it lies in a sphere of 15 atoms' volume. So small a cell can't hold a shallow, hydrogen-like state. A state with no unpaired electron is spin-restricted. Each method has its own state of each charge, which is the lowest that it found, except that one with a spread carrier has to be 0.7 eV lower to count, and one with a carrier trapped elsewhere 0.5 eV. Charges that weren't tried can be lower, as the film itself can trap further carriers. A bond is any contact within 0.45 Å of the covalent radii's sum that no third atom bridges at over 80°. Formation energies have the Fermi level at the method's own valence edge, and exchange atoms with N₂ molecules and O₂ molecules. They leave out what the glass itself gained, where undoing the defect shows a gain. An atom's spin or share is that in its Voronoi cell.", "charges_tried": ["+1", "0", "−1"], "site": "6 of 6", "place_angstrom": [3.89, 9.91, 4.09], "bonds_of_the_O_that_was_there_in_r2scan": "Sn at 1.98, Sn at 2.07, Sn at 2.10 Å", "the_host_cells_atoms_by_number_of_bonds_in_r2scan": {"O": {"2": 8, "3": 61, "4": 1}, "Sn": {"5": 7, "6": 28}}, "structure_before_relaxing_made_from_the_r2scan_host": {"lattice_angstrom": [[11.036, -0.02, -0.331], [-0.02, 10.767, -0.171], [-0.331, -0.171, 11.378]], "positions_angstrom": {"O1": [4.85, 9.28, 6.89], "O2": [2.71, 6.24, 3.47], "O3": [9.47, 9.41, 8.02], "O4": [6.16, 4.84, 8.57], "O5": [8.44, 7.43, 4.58], "O6": [1.76, 2.31, 2.91], "O7": [10.11, 1.2, 3.82], "O8": [5.57, 9.32, 1.49], "O9": [2.18, 9.19, 8.8], "O10": [1.41, 1.11, 9.73], "O11": [7.77, 2.54, 9.96], "O12": [6.33, 2.31, 7.04], "O13": [0.44, 9.58, 10.88], "O14": [3.7, 8.34, 10.75], "O15": [6.9, 0.8, 0.77], "O16": [3.95, 3.95, 4.07], "O17": [7.13, 0.04, 8.0], "O18": [1.82, 6.3, 9.83], "O19": [2.27, 10.71, 1.93], "O20": [5.94, 9.47, 9.78], "O21": [2.13, 7.87, 5.91], "O22": [10.85, 1.7, 0.72], "O23": [-0.2, 7.07, 3.4], "O24": [8.54, 2.58, 1.86], "O25": [10.04, 9.32, 5.06], "O26": [0.37, 2.41, 6.87], "O27": [5.15, 2.22, 10.38], "O28": [0.41, 4.64, 2.21], "O29": [4.96, 6.5, 1.28], "O30": [3.71, 0.07, 11.08], "O31": [8.27, 8.08, 1.56], "O32": [3.18, 2.52, 0.39], "O33": [0.71, 10.38, 7.2], "O34": [2.19, 5.55, 7.22], "O35": [7.56, 7.76, 10.46], "O36": [3.95, 7.14, 8.32], "O37": [6.51, 0.27, 5.11], "O38": [2.63, 3.28, 8.81], "O39": [7.45, 5.03, 0.3], "O40": [5.82, 8.35, 4.37], "O41": [4.09, 4.14, 6.58], "O42": [0.75, 4.85, 5.16], "O43": [4.21, 1.64, 5.51], "O44": [4.13, 0.46, 8.41], "O45": [6.8, 5.04, 5.98], "O46": [0.28, 3.77, 10.74], "O47": [0.1, 4.55, 8.33], "O48": [8.9, 5.67, 9.53], "O49": [8.75, 3.62, 7.44], "O50": [8.96, 1.18, 6.1], "O51": [8.42, 10.25, 10.65], "O52": [2.62, 5.11, 1.09], "O53": [7.68, 7.57, 7.45], "O54": [9.31, 3.83, 4.5], "O55": [1.39, 0.34, 4.61], "O56": [9.99, 1.33, 8.86], "O57": [6.19, 5.39, 3.31], "O58": [2.34, 7.82, 1.09], "O59": [9.43, 5.92, 6.42], "O60": [4.3, 4.95, 10.26], "O61": [8.78, 5.51, 2.22], "O62": [4.53, 6.48, 5.41], "O63": [-0.05, 7.38, 8.27], "O64": [10.6, 9.62, 1.99], "O65": [6.87, 2.84, 3.99], "O66": [7.91, 10.31, 2.98], "O67": [4.86, 1.07, 2.82], "O68": [10.82, 6.63, 0.1], "O69": [5.52, 3.57, 1.5], "Sn70": [4.28, 5.11, 2.45], "Sn71": [-0.12, 5.76, 9.91], "Sn72": [5.42, 0.49, 6.83], "Sn73": [8.78, 6.56, 0.27], "Sn74": [3.81, 5.01, 8.33], "Sn75": [3.31, 1.68, 9.77], "Sn76": [8.8, 1.57, 0.14], "Sn77": [7.35, 4.09, 2.28], "Sn78": [3.29, 6.45, 11.25], "Sn79": [0.55, 2.72, 8.95], "Sn80": [5.83, 10.04, 3.29], "Sn81": [1.43, 3.25, 1.09], "Sn82": [8.2, 1.77, 7.95], "Sn83": [-0.12, 0.58, 5.96], "Sn84": [6.14, 3.91, 10.3], "Sn85": [9.55, 7.96, 6.49], "Sn86": [3.93, 8.38, 5.34], "Sn87": [5.52, 3.35, 5.45], "Sn88": [7.88, 5.45, 7.72], "Sn89": [11.24, 10.25, 8.74], "Sn90": [9.36, 8.68, 3.19], "Sn91": [6.6, 6.61, 4.8], "Sn92": [8.15, 1.3, 4.24], "Sn93": [7.17, 9.48, 0.36], "Sn94": [10.37, 4.1, 6.19], "Sn95": [4.18, 9.2, 8.94], "Sn96": [2.78, 5.3, 5.3], "Sn97": [0.42, 0.61, 2.7], "Sn98": [1.91, 7.44, 7.88], "Sn99": [3.13, 1.02, 3.88], "Sn100": [5.05, 1.63, 0.93], "Sn101": [2.59, 9.67, 0.28], "Sn102": [7.71, 9.14, 8.89], "Sn103": [1.22, 6.54, 2.03], "Sn104": [10.31, 5.11, 3.42], "N105": [3.89, 9.91, 4.09]}}, "gap_in_hse06_ev": 2.37, "gap_in_r2scan_ev": 1.29, "levels": [{"charges": "+1/0", "above_valence_edge_in_hse06_ev": 1.83, "below_conduction_edge_in_hse06_ev": 0.55, "above_valence_edge_in_r2scan_ev": 0.89}, {"charges": "0/−1", "above_valence_edge_in_hse06_ev": 1.86, "below_conduction_edge_in_hse06_ev": 0.51, "above_valence_edge_in_r2scan_ev": 1.09}], "vertical_levels": [{"from_charge": "0", "to_charge": "−1", "above_valence_edge_in_hse06_ev": 2.9, "below_conduction_edge_in_hse06_ev": -0.52, "notes_on_hse06": ["Here it lies within the conduction band."]}, {"from_charge": "−1", "to_charge": "0", "above_valence_edge_in_hse06_ev": 0.81, "below_conduction_edge_in_hse06_ev": 1.56}], "u_by_charge_in_hse06_ev": {"0": 0.03}, "states_in_hse06": [{"charge": "+1", "unpaired_electrons": 0, "carriers": "on or beside the defect", "lowest_of_the_charges_tried_at_fermi_levels": "below 1.83 eV", "formation_energy_in_hse06_ev": 3.01, "formation_energy_in_r2scan_ev": 3.91, "correction_included_in_hse06_ev": 0.07, "bonds_of_the_added_N": "O at 1.41, Sn at 2.08, Sn at 2.09 Å", "new_bonds_between_anions": ["O55–N105 at 1.41 Å"], "other_minima": [{"uncorrected_energy_over_this_in_hse06_ev": 0.22, "unpaired_electrons": 0}, {"uncorrected_energy_over_this_in_hse06_ev": 1.04, "unpaired_electrons": 2, "carriers": "some trapped elsewhere in the film"}], "unpaired_electrons_tried_in_either_method": [0, 2], "starts": {"HSE06": 3, "r²SCAN": 16}, "largest_force_ev_per_angstrom": 0.017, "relaxed_positions_of_atoms_that_moved_over_0.15_angstrom": {"O2": [2.63, 6.03, 3.47], "O5": [8.02, 7.73, 4.54], "O7": [10.34, 1.12, 3.81], "O16": [4.0, 3.58, 3.9], "O19": [2.33, 10.63, 1.81], "O21": [1.99, 7.73, 5.99], "O24": [8.49, 2.57, 2.02], "O29": [4.88, 6.38, 1.32], "O34": [2.13, 5.53, 7.38], "O40": [5.29, 8.64, 4.13], "O41": [4.08, 4.45, 6.38], "O43": [4.38, 1.84, 5.71], "O45": [6.69, 5.3, 5.96], "O54": [9.41, 3.62, 4.49], "O55": [1.35, -0.19, 4.62], "O57": [5.97, 5.38, 3.43], "O59": [9.39, 5.95, 6.25], "O61": [8.67, 5.51, 2.37], "O62": [4.33, 6.86, 5.41], "O66": [8.09, 10.48, 3.0], "Sn70": [4.17, 4.96, 2.44], "Sn80": [6.1, 10.19, 3.23], "Sn86": [3.58, 8.8, 5.31], "Sn87": [5.61, 3.51, 5.54], "Sn91": [6.24, 6.88, 4.72], "Sn92": [8.4, 1.59, 4.11], "Sn96": [2.59, 5.73, 5.45], "Sn97": [0.57, 0.42, 2.66], "Sn98": [1.86, 7.4, 8.07], "Sn99": [3.37, 1.6, 3.99], "N105": [2.72, 10.6, 4.73]}}, {"charge": "0", "unpaired_electrons": 1, "carriers": "on or beside the defect", "lowest_of_the_charges_tried_at_fermi_levels": "above 1.83 eV and below 1.86 eV", "formation_energy_in_hse06_ev": 4.84, "formation_energy_in_r2scan_ev": 4.8, "bonds_of_the_added_N": "Sn at 2.03, Sn at 2.10, Sn at 2.14 Å", "atoms_with_most_spin": [{"atom": "N105", "spin": 0.91}], "unpaired_electrons_tried_in_either_method": [1], "starts": {"HSE06": 1, "r²SCAN": 12}, "largest_force_ev_per_angstrom": 0.034, "relaxed_positions_of_atoms_that_moved_over_0.15_angstrom": {"O21": [2.17, 7.71, 5.92]}}, {"charge": "−1", "unpaired_electrons": 0, "lowest_of_the_charges_tried_at_fermi_levels": "above 1.86 eV", "formation_energy_in_hse06_ev": 6.7, "formation_energy_in_r2scan_ev": 5.89, "correction_included_in_hse06_ev": 0.12, "bonds_of_the_added_N": "Sn at 1.94, Sn at 2.01, Sn at 2.04 Å", "unpaired_electrons_tried_in_either_method": [0], "starts": {"HSE06": 1, "r²SCAN": 9}, "largest_force_ev_per_angstrom": 0.023, "relaxed_positions_of_atoms_that_moved_over_0.15_angstrom": {"O5": [8.56, 7.29, 4.52], "O21": [2.22, 7.65, 5.92], "O40": [6.05, 8.4, 4.54]}}]}